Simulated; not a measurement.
{"formula": "BaBiAuTe3", "space_group": "P2_1/m", "property": "Bader charges", "method": {"name": "r²SCAN+rVV10, with Bader's analysis of the density", "program": "our DFT code", "known_error": "In our tests on over 100 crystals, our DFT code's and VASP's mean charges of an element differed by 0.01 e in the median, and by about 0.3 e at most, in perchlorates, where our DFT code's match a calculation with all the electrons."}, "notes": ["Sites are numbered by element in the order of the structure's list, and are given only where an element's atoms differ by 0.05 e or more.", "A Bader charge is not an oxidation state: in a salt it's usually smaller, and in an alloy it also counts how the atoms share the space.", "Our own script averages the atoms' charges, and gives any maximum of the density on a bond between two like atoms of a non-metal or metalloid to those atoms.", "The values leave out spin–orbit coupling.", "The remaining notes are on the crystal's structure and ground state.", "Without spin–orbit coupling, the gap in r²SCAN+rVV10 of a compound of Pb, Bi or Po can be far wider than the real one, as it is in PbTe and Bi₂Te₃.", "With spin–orbit coupling a gap in r²SCAN+rVV10 is usually too narrow, so it needn't be nearer the real one than the gap without."], "values": {"mean_charges_e": {"Ba": 1.39, "Bi": 0.9, "Au": -0.28, "Te": -0.67}, "charges_of_unlike_sites_e": {"Te1": -0.76, "Te2": -0.79, "Te3": -0.45}, "mean_basin_volumes_Å3": {"Ba": 28.3, "Bi": 25.7, "Au": 23.9, "Te": 41.8}}, "structure": {"cell": {"a": 9.251, "b": 4.527, "c": 9.93, "beta": 102.3}, "sites": [["Ba", "2e", 0.1745, 0.25, 0.2578], ["Bi", "2e", 0.665, 0.25, 0.1468], ["Au", "2e", 0.0687, 0.25, 0.5772], ["Te", "2e", 0.1093, 0.25, 0.8765], ["Te", "2e", 0.5643, 0.25, 0.8288], ["Te", "2e", 0.7533, 0.25, 0.4698]], "relaxed_in": "r²SCAN+rVV10", "starting_structure": "a calculated one from the Alexandria database"}, "ground_state": {"method": "r²SCAN+rVV10", "program": "our DFT code", "energy_above_hull_meV_per_atom": 49, "magnetic_order": "none"}, "run_times": {"this_property": ["Our DFT code, r²SCAN+rVV10 single point with Bader charges (12 atoms, 96 k-points): 20 s on 16 vCPUs (AMD EPYC)."]}}